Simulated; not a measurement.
{"formula": "WMo3Se8", "space_group": "P-6m2", "property": "core-level shift in X-ray photoemission", "of": {"line": "W 4f", "reference": "tungsten, in space group 229"}, "method": {"name": "r²SCAN without spin–orbit coupling, with a core electron taken out of one atom in a supercell of 108 atoms, and the valence electrons relaxed (ΔSCF). Our own script subtracts the reference crystal's result", "program": "VASP 6.6.1, with our DFT code and pydefect 0.10.1 for a charged supercell's images", "known_error": "In our tests on 31 lines of mostly covalent crystals with a gap and no oxygen or halogen, it missed the measured shifts by 0.3 eV on average, usually too high, and by about 0.9 in diamond, AlN and ZnS, while in ionic oxides most shifts were about 1 eV too high."}, "notes": ["The hole leaves the supercell charged. The screening part includes a correction of −0.05 eV for its periodic images, with the electrons' permittivity of 6.6 to 15.6 that our DFT code gives in r²SCAN.", "Counted from the valence band's top, as the known error's measurements of such crystals are too, a shift tells as much of that top as of the atom's charge. Counted from the Fermi level, as most spectra are, the line would lie higher by up to that top's real distance from the conduction band. The top is r²SCAN's, whose error differs between kinds of state, so a small shift between two crystals with unlike tops may be the functional's.", "A positive shift is a higher binding energy than the reference's. The initial-state part is from the level's depth in the ground state, and the screening part is positive where the hole is screened less well than in the reference. Satellites, vibrations and surfaces are left out.", "The level's depth is from the crystal's own cell, and the screening part from two runs of the supercell with the same settings, with the hole and without. There the hole's atom is a species of its own, and the others may have softer PAW files.", "The reference was calculated at its measured structure."], "caution": "The crystal's structure or ground state is in some doubt; see the notes after the results.", "structure": {"cell": {"a": 3.304, "c": 26.215}, "sites": [["W", "1a", 0, 0, 0], ["Mo", "1b", 0, 0, 0.5], ["Mo", "2h", "1/3", "2/3", 0.2502], ["Se", "2g", 0, 0, 0.187], ["Se", "2g", 0, 0, 0.3135], ["Se", "2h", "1/3", "2/3", 0.0635], ["Se", "2h", "1/3", "2/3", 0.4368]], "relaxed_in": "r²SCAN+rVV10", "starting_structure": "an ordered model of a disordered alloy, made by putting other elements into a structure from the Materials Project or the Crystallography Open Database and relaxing it with the learned potential PET-OMat"}, "values": {"binding_energy_from_the_valence_band_top_eV": 31.78, "binding_energy_shift_eV": 0.38, "initial_state_part_eV": 0.28, "screening_part_eV": 0.1, "counted_from": "the valence band's top", "reference_counted_from": "the Fermi level"}, "ground_state": {"method": "r²SCAN+rVV10", "program": "our DFT code", "energy_above_hull_meV_per_atom": 0, "magnetic_order": "none"}, "notes_on_the_results": {"notes": ["The remaining notes are on the crystal's structure and ground state.", "At its size, the gap in r²SCAN+rVV10 is typically 20 to 40% too narrow, by our tests, and can be under half the real one."]}, "run_times": {"this_property": ["Our DFT code, r²SCAN DFPT permittivity and Born charges with their ground state (12 atoms, 242 k-points, further k-points of its own for the field's response): 47 s on 16 vCPUs (AMD EPYC).", "pydefect, image-charge correction: 2 s on 4 vCPUs (AMD EPYC).", "Its runs, timed or not, include those on its reference."]}}